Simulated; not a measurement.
{"formula": "C14H14BrFO", "space_group": "P1", "property": "band gap under pressure", "method": {"name": "r²SCAN+rVV10, from cells of slightly less and more volume with the shape and atoms relaxed, at 0 K", "program": "dft", "known_error": "In our tests of r²SCAN on nine mostly stiff crystals without moments, the gap's dE/d ln V was on average 1.0 eV from the measured one and its dE/dP 7 meV per GPa, though a soft crystal's error per GPa can be many times that."}, "notes": ["Its molecules, chains or layers are only weakly bound to one another, so the modulus, and any slope per GPa, is rough.", "The remaining notes are on the crystal's structure and ground state.", "In a crystal of molecules, the gap in r²SCAN+rVV10 was typically 35 to 45% narrower than by G₀W₀ in our tests."], "caution": "Some of these results are doubtful; see the notes after them.", "values": {"gap_slope_with_pressure_meV_per_GPa": -60.2, "gap_slope_with_log_volume_eV": 0.76, "least_direct_gap_slope_with_log_volume_eV": 1.08, "hydrostatic_bulk_modulus_GPa": 12.7}, "structure": {"cell": {"a": 5.475, "b": 9.231, "c": 12.375, "alpha": 70.73, "beta": 90.5, "gamma": 82.15}, "sites": [["C", "1a", 0, 0, 0], ["C", "1a", -0.0056, 0.3042, 0.6235], ["C", "1a", 0.0517, 0.4816, 0.7352], ["C", "1a", 0.082, 0.9343, 0.9184], ["C", "1a", 0.0676, 0.8214, 0.4939], ["C", "1a", 0.1091, 0.9032, 0.37], ["C", "1a", 0.1539, 0.4435, 0.2831], ["C", "1a", 0.1688, 0.5899, 0.6648], ["C", "1a", 0.1855, 0.6486, 0.5382], ["C", "1a", 0.2195, 0.5228, 0.1616], ["C", "1a", 0.283, 0.2812, 0.3414], ["C", "1a", 0.3702, 0.8804, 0.3361], ["C", "1a", 0.4536, 0.6283, 0.5032], ["C", "1a", 0.4762, 0.7075, 0.3751], ["C", "1a", 0.4967, 0.494, 0.1391], ["C", "1a", 0.5272, 0.5424, 0.0135], ["C", "1a", 0.5611, 0.272, 0.3254], ["C", "1a", 0.6088, 0.3233, 0.1985], ["C", "1a", 0.5963, 0.2077, 0.7529], ["C", "1a", 0.6399, 0.6516, 0.9413], ["C", "1a", 0.6811, 0.8403, 0.0463], ["C", "1a", 0.6747, 0.1449, 0.6693], ["C", "1a", 0.7208, 0.319, 0.7715], ["C", "1a", 0.7598, 0.7702, 0.9654], ["C", "1a", 0.8007, 0.9543, 0.0645], ["C", "1a", 0.8715, 0.1925, 0.6038], ["C", "1a", 0.9213, 0.3698, 0.7073], ["C", "1a", 0.9606, 0.8206, 0.9014], ["H", "1a", 0.0239, 0.7696, 0.8374], ["H", "1a", 0.0569, 0.4749, 0.8245], ["H", "1a", 0.0761, 0.5849, 0.5005], ["H", "1a", 0.1539, 0.3369, 0.5752], ["H", "1a", 0.1155, 0.4755, 0.1078], ["H", "1a", 0.154, 0.8824, 0.5431], ["H", "1a", 0.1492, 0.6464, 0.1367], ["H", "1a", 0.2365, 0.9712, 0.8678], ["H", "1a", 0.2074, 0.2065, 0.3004], ["H", "1a", 0.2404, 0.2428, 0.4314], ["H", "1a", 0.3761, 0.937, 0.2438], ["H", "1a", 0.3757, 0.6516, 0.3271], ["H", "1a", 0.4812, 0.9384, 0.3788], ["H", "1a", 0.4431, 0.1698, 0.8042], ["H", "1a", 0.5244, 0.5044, 0.5278], ["H", "1a", 0.5284, 0.2494, 0.1588], ["H", "1a", 0.5684, 0.676, 0.5522], ["H", "1a", 0.5191, 0.8096, 0.0934], ["H", "1a", 0.5973, 0.5645, 0.1742], ["H", "1a", 0.6524, 0.1534, 0.3677], ["H", "1a", 0.6397, 0.3459, 0.3658], ["H", "1a", 0.6441, 0.6512, 0.8537], ["H", "1a", 0.669, 0.6936, 0.3536], ["H", "1a", 0.6617, 0.3669, 0.8377], ["H", "1a", 0.7394, 1.0075, 0.1271], ["H", "1a", 0.8066, 0.3083, 0.1856], ["H", "1a", 0.8703, 0.8343, 0.5071], ["H", "1a", 0.9318, 0.1408, 0.5399], ["O", "1a", 0.0017, 0.5083, 0.3298], ["O", "1a", 0.9407, 0.9849, 0.3036], ["Br", "1a", 0.1555, 0.1635, 0.0179], ["Br", "1a", 0.5199, -0.0183, 0.6502], ["F", "1a", 0.29, 0.6734, 0.7154], ["F", "1a", 0.4203, 0.4496, 0.9664]], "relaxed_in": "r²SCAN+rVV10", "starting_structure": "a measured one from the Crystallography Open Database"}, "ground_state": {"method": "r²SCAN+rVV10", "program": "dft", "energy_above_hull_meV_per_atom": 183, "band_gap_eV": 3.45, "magnetic_order": "none"}, "notes_on_the_results": {"notes": ["With 2% less and more volume (steps of 0.02 in ln V), and the shape and atoms relaxed, the pressure changes by +0.28 and −0.23 GPa, which is a bulk modulus of 12.7 GPa. Each 1% of volume changes a by 0.29%, b by 0.28% and c by 0.42%, and the angles too.", "The r²SCAN+rVV10 gap changes by −16 meV when squeezed and by +15 meV when stretched, so dE/d ln V is 0.76 eV and dE/dP is −60.2 meV per GPa.", "The least direct gap changes by −23 meV when squeezed and by +21 meV when stretched, so its dE/d ln V is 1.08 eV and its dE/dP is −85.5 meV per GPa.", "A slope of under 1 eV in the volume is within the method's error, so even its sign is unsure.", "The remaining notes are on the crystal's structure and ground state.", "Its volume ends 8% smaller than in the measured structure from which it began. The calculation leaves out thermal and zero-point expansion."]}, "run_times": {"this_property": ["r²SCAN+rVV10 relaxation in a fixed cell, 11 runs (62 atoms, 80 k-points): from 58 s (1 step) to 8.2 min (9 steps) on 16 vCPUs, summing to 41 min.", "r²SCAN+rVV10 single point with band energies, 3 runs (62 atoms, 24 k-points, bands at 43 k-points): 26 to 38 s each on 16 vCPUs, summing to 97 s.", "Together these used 11 vCPU-hours."]}}